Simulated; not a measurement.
{"formula": "YMg2Sn3", "space_group": "Cmmm", "property": "optical response and colour of a metal", "method": {"name": "r²SCAN", "program": "dft", "known_error": "In our tests on 21 metals, its reflectance near 633 nm missed the measured one by 4 percentage points in the median, but by 19 to 28 in copper, TiN and AuAl₂, and in an earlier test by 38 in VN."}, "notes": ["The spectrum is that of independent particles, without local fields or spin–orbit coupling. The free electrons' damping isn't calculated, but taken as 0.1 eV. The transitions between bands are smeared by 0.1 eV, and their lifetimes, which would smooth peaks and dips, are left out.", "A reflectance is a flat surface's at normal incidence, and the colour is that of its mirror reflection in daylight. They and ε are means over polarisations. The film is free-standing and has that mean ε, and the sunlight is AM1.5G. The sphere is far smaller than the wavelength, and a value for a range is a mean over photon energy. The dip is the lowest clear local minimum from 390 to 750 nm, and its place is only rough.", "The lowest plasmon is taken as the first energy at which ε₁ rises through zero with an ε₂ under 2, or under 5 if that zero is sharp. The strongest peak of energy loss can lie far higher. Over 8 eV ε₁ often grazes zero, so the plasmon can be many eV wide, and another zero could have counted. Its energy hasn't been tested against measurement."], "structure": {"cell": {"a": 4.687, "b": 14.37, "c": 4.317}, "sites": [["Y", "2a", 0, 0, 0], ["Mg", "4i", 0, 0.3286, 0], ["Sn", "2c", 0.5, 0, 0.5], ["Sn", "4j", 0, 0.1705, 0.5]], "relaxed_in": "r²SCAN", "starting_structure": "a calculated one from the Alexandria database"}, "values": {"unscreened_plasma_energy_of_free_electrons_eV": 6.22, "least_unscreened_plasma_energy_over_polarisations_eV": 5.17, "polarisation_of_plasmon_and_onset": "along a", "lowest_plasmon_eV": 13.27, "interband_onset_eV": null, "reflectance_percent": {"450 nm": 63, "550 nm": 61, "633 nm": 66, "650 nm": 67}, "permittivity_at_633_nm": {"ε1": -11, "ε2": 18}, "dip_in_reflectance": {"wavelength_nm": 490, "reflectance_percent": 58}, "interband_ε2": {"0.5 eV": 97, "0.75 eV": 54, "1 eV": 40, "1.25 eV": 31, "1.5 eV": 24, "2 eV": 17, "3 eV": 15, "5 eV": 5.9}, "plasmonic_quality_−ε1/ε2_at_633_nm": 0.63, "colour_CIELAB": {"L*": 83, "a*": 4, "b*": 0, "C*": 4}, "sunlight_absorbed_by_an_opaque_piece_percent": 29, "daylight_through_a_10_nm_film_percent": 24, "width_of_hyperbolic_range_eV": 0.0, "absorption_of_a_small_sphere_in_water_um2_per_um3": {"400 to 700 nm": 14, "700 to 1350 nm": 3.8}, "mean_interband_ε2_from_800_to_2500_nm": 45}, "ground_state": {"method": "r²SCAN", "program": "dft", "energy_above_hull_meV_per_atom": 84, "magnetic_order": "none"}, "notes_on_the_results": {"notes": ["The free electrons' plasma energy is 6.22 eV (6.8 along a, 6.6 along b and 5.2 along c). The plasmon is given for light polarised along a, where the crystal conducts best. With the transitions between bands, the lowest plasmon lies at 13.27 eV, where that polarisation's ε₁ rises through zero and ε₂, with the free electrons' part, is 0.19.", "For light polarised along a, the ε₂ of the transitions between bands is already over 1 at 0.3 eV, the lowest energy that is looked at, so no onset is given. A clear window, in which it stays under 1 just above the plasmon, is looked for only where the plasmon lies under 5 eV.", "At 633 nm, by axis, ε is −15 + 15i along a, −17 + 20i along b and −1.2 + 18i along c. Depending on the polarisation, it reflects 72% along a, 73% along b and 53% along c, a contrast of 20 points.", "The absorption of a small sphere of it in water has no strong, clear peak between 0.5 and 5 eV, but rises to 70 μm² per μm³ by 5 eV. The sphere's plasmon needs ε₁ near −3.5 and a small ε₂.", "From 2.27 eV to 2.73 eV, ε₁ is negative for one polarisation and positive for another. But to count as hyperbolic it has to be larger in size than ε₂ in both, and no such range is 0.05 eV wide. Within that stretch it comes nearest at 2.56 eV, where ε is −8.6 + 16i along a, −9.8 + 17i along b and 4.1 + 18i along c."]}, "run_times": {"this_property": ["r²SCAN single point with independent-particle optics (6 atoms, 378 k-points, 189-point k-mesh for the optics, 84 bands, k·p interpolation between the k-points): 48 s on 4 vCPUs (AMD EPYC)."]}}